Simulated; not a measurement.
{"formula": "Ni2Pd6Pt", "space_group": "C2/m", "property": "electric field gradients and quadrupole couplings", "method": {"name": "r²SCAN", "program": "our DFT code", "known_error": "These runs use our DFT code's usual PAW data, as the ground state did."}, "notes": ["The gradients are for atoms at rest. Vzz is the tensor's principal value of largest size. A coupling is the size of eQVzz/h, for the isotope's tabulated quadrupole moment Q (Stone, IAEA, INDC(NDS)-0833, 2021). A site's number counts its element's sites in the structure's order.", "Spin–orbit coupling is left out, which can move the gradients at and beside Pt. In our tests it moved some heavy elements' by next to nothing, and Bi's in Bi₂Se₃ by over half.", "We haven't compared a gradient at Pt with measurement, so the known error doesn't cover it.", "The gradients are those of the magnetic state, whose order, uneven filling of the orbitals or slight distortion can give a site a gradient or an asymmetry that the structure's symmetry forbids. Where it makes a site's atoms differ, the largest is given. An NQR line leaves out the hyperfine field of that order, which would split it.", "The remaining notes are on the crystal's structure and ground state.", "r²SCAN can give a metal moments that are too large, or that the real one lacks, and can choose the wrong order."], "caution": "Some of these results are doubtful; see the notes after them.", "values": {"sites": {"Ni": {"Vzz_1e21_V_per_m2": 2.43, "asymmetry": 0.31, "isotope": "61Ni", "quadrupole_coupling_size_MHz": 9.52, "highest_NQR_line_MHz": 4.84}, "Pd1": {"Vzz_1e21_V_per_m2": -0.7, "asymmetry": 0.05, "isotope": "105Pd", "quadrupole_coupling_size_MHz": 11.2, "highest_NQR_line_MHz": 3.34}, "Pd2": {"Vzz_1e21_V_per_m2": 1.77, "asymmetry": 0.57, "isotope": "105Pd", "quadrupole_coupling_size_MHz": 28.2, "highest_NQR_line_MHz": 8.01}, "Pd3": {"Vzz_1e21_V_per_m2": 1.67, "asymmetry": 0.4, "isotope": "105Pd", "quadrupole_coupling_size_MHz": 26.7, "highest_NQR_line_MHz": 7.78}, "Pt": {"Vzz_1e21_V_per_m2": -3.08, "asymmetry": 0.17, "Vzz_axis": "at 71° to its shortest bond (to Pd)"}}}, "structure": {"cell": {"a": 8.678, "b": 3.886, "c": 8.079, "beta": 110.29}, "sites": [["Ni", "4i", 0.3406, 0, 0.4434], ["Pd", "4i", 0.0178, 0, 0.3452], ["Pd", "4i", 0.3176, 0, 0.758], ["Pd", "4i", 0.3391, 0, 0.1178], ["Pt", "2a", 0, 0, 0]], "relaxed_in": "r²SCAN", "starting_structure": "a calculated one from the Alexandria database"}, "ground_state": {"method": "r²SCAN", "program": "our DFT code", "energy_above_hull_meV_per_atom": 31, "magnetic_order": "ferromagnetic"}, "notes_on_the_results": {"notes": ["By Löwdin's projections in our DFT code, Pt's d orbitals hold 9.02 electrons, and dxy + dx²−y² − (dxz + dyz)/2 − dz² is −0.04, with z along the axis of Vzz. These counts move charge from anions to cations, so they compare only between sites with like neighbours, and to about 0.03 electron. A positive imbalance makes Vzz more positive, but uneven p orbitals, which aren't counted, often outweigh it.", "The gradient at Pd1, Pd2, Pd3 and Pt is what is left of large parts that cancel. In our repeats of gradients over 0.3 × 10²¹ V/m² that passed our other checks, our DFT code's and VASP's sizes differed by over a quarter at 3 of 36 sites of Pd.", "The gradient at Ni is less sure than the known error says. In our repeats of gradients over 0.3 × 10²¹ V/m² that passed our other checks, our DFT code's and VASP's sizes differed by over a quarter at 17 of 48 sites of Ni, against 4% of the sites of most other elements.", "At Ni, Pd1, Pd2 and Pd3, a coarser mesh of k-points may change the gradient by up to a quarter, or by 0.04 × 10²¹ V/m² where it is small."]}, "run_times": {"this_property": ["Our DFT code, r²SCAN single point with electric field gradients (9 atoms, 3,375 k-points, spin-polarised): 8.3 min on 16 vCPUs (Intel Xeon).", "Our DFT code, r²SCAN single point with electric field gradients on a coarser k-mesh as a check (9 atoms, 1,512 k-points, spin-polarised): 2.6 min on 16 vCPUs (Intel Xeon).", "Our DFT code, r²SCAN single point, with its SCF unconverged (9 atoms, 810 k-points, spin-polarised): 4.6 min on 16 vCPUs (AMD EPYC).", "Our DFT code, r²SCAN single point (9 atoms, 810 k-points, spin-polarised): 3.1 min on 32 vCPUs (AMD EPYC).", "Together these used 5.8 vCPU-hours."]}}